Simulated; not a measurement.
{"material": "amorphous AlPO₄ on GaN", "family": "amorphous insulators on GaN and silicon carbide", "design": {"channel": "GaN", "host": "Al", "guest": "P", "share": 0.5, "nitrogen": 0}, "what": "one cell of amorphous AlPO₄", "formula": "Al19O76P19", "method": "Quenched from the melt with the learned potential PET-MAD, which also gave the vibrations, and relaxed with its cell in r²SCAN (our DFT code). The gap with vibrations is from one snapshot, so its difference from the gap at rest is noisy. A gap is at Γ. It passes over one filled level for every 20 anions, and up to as many empty ones that are spread over fewer than ten atoms. The optical permittivity is from r²SCAN in VASP.", "check_against_measurements": {"summary": "Barriers for holes were compared with 18 photoemission values from three groups, mostly of simple oxides on GaN. A change of insulator within one group's values was 0.63 eV off, against 1.03 eV for predicting no change, but among the metal oxides alone it was hardly better than predicting no change. Barriers for electrons failed the same check (1.6 eV off, no better than no change), and oxynitrides, the interface's own dipole and the other properties are unchecked.", "properties": {"barrier for holes": {"bar": "missed, with an error in a change of 0.63 eV, where 0.5 was allowed and predicting no change gives 1.03", "least_change_taken_as_resolved": "0.65 eV"}}, "failed": {"barrier for electrons": "an error in a change of 1.63 eV, against a bar of 0.50 and 1.60 for predicting no change"}}, "known_limit": "Against 12 measured cases on GaN and SiC, ten of this method's conduction edges were within about 0.8 eV, as often high as low. MgO's was about 3 eV too low, and that of an oxide of Al and Ti 1.5 eV too high. So a change in the barrier for electrons between insulators was no better than predicting none.", "caveats": ["By our own rule, a cell is partly crystallised if its cations' strongest Bragg peak is over half a perfect crystal's. Glassy ones have 0.15 to 0.4 of it, and some lie between.", "The hybrid's gaps of these glasses can miss those of real films by about 2 eV either way. Silica's is 9.9 eV against a measured 8.9 (Afanas'ev and Stesmans, 2000), and MgO's barriers on GaN are 2.3 eV for holes and 0.1 for electrons, against a measured 1.2 and 2.8 (Supardan and colleagues, 2019)."], "quench_ps": 13.8, "partly_crystallised": false, "density_g_cm3": 2.127, "optical_permittivity_zz": 2.079, "gap_ev": {"r2scan": 5.063, "hse06": 6.139, "dielectric_dependent_pbe0": 9.265, "dielectric_dependent_pbe0_with_vibrations": 8.912}, "cations": {"Al": {"anions_around": 4.158, "median_bond_angstrom": 1.765}, "P": {"anions_around": 4.0, "median_bond_angstrom": 1.531}}, "largest_force_left_ev_angstrom": 0.053, "structure_from_learned_potential": {"lattice_angstrom": [[12.12, 0.0, 0.0], [0.0, 12.12, 0.0], [0.0, 0.0, 12.12]], "sites_fractional": [["O", 0.5153, 0.8306, 0.7991], ["O", 0.7652, 0.5789, 0.5471], ["O", 0.9993, 0.2173, 0.4946], ["P", 0.0782, 0.0928, 0.1835], ["Al", 0.0733, 0.1381, 0.9247], ["O", 0.0809, 0.6668, 0.8114], ["O", 0.3963, 0.4577, 0.3571], ["P", 0.7134, 0.0005, 0.3384], ["Al", 0.2427, 0.6482, 0.4383], ["O", 0.0257, 0.8333, 0.317], ["Al", 0.8984, 0.9612, 0.5076], ["O", 0.7207, 0.0443, 0.2197], ["O", 0.1532, 0.9832, 0.187], ["Al", 0.7432, 0.5372, 0.6883], ["Al", 0.6616, 0.2604, 0.7051], ["Al", 0.2257, 0.1765, 0.3743], ["P", 0.7118, 0.8337, 0.6102], ["O", 0.4151, 0.0475, 0.5659], ["Al", 0.3612, 0.5949, 0.0113], ["O", 0.2282, 0.1282, 0.5139], ["O", 0.5261, 0.3146, 0.7718], ["O", 0.0347, 0.9138, 0.5035], ["P", 0.191, 0.365, 0.8989], ["P", 0.2822, 0.046, 0.8283], ["O", 0.815, 0.8024, 0.1549], ["O", 0.8938, 0.339, 0.875], ["O", 0.5927, 0.484, 0.2527], ["Al", 0.539, 0.4485, 0.3859], ["O", 0.3544, 0.8653, 0.214], ["P", 0.9088, 0.1955, 0.5722], ["O", 0.4824, 0.63, 0.9493], ["O", 0.8206, 0.2131, 0.1207], ["O", 0.7946, 0.2455, 0.5416], ["O", 0.133, 0.2597, 0.8729], ["O", 0.5312, 0.9612, 0.9661], ["P", 0.656, 0.4391, 0.157], ["P", 0.6829, 0.6379, 0.4731], ["O", 0.1848, 0.7531, 0.1787], ["O", 0.6026, 0.5783, 0.7373], ["O", 0.6831, 0.4022, 0.6737], ["O", 0.1213, 0.4628, 0.8541], ["O", 0.7299, 0.6764, 0.3633], ["O", 0.662, 0.699, 0.9091], ["Al", 0.8323, 0.0672, 0.1353], ["O", 0.3642, 0.6776, 0.1271], ["O", 0.835, 0.9684, 0.0315], ["O", 0.7308, 0.7994, 0.7282], ["O", 0.9967, 0.8475, 0.0727], ["O", 0.7832, 0.4121, 0.1891], ["O", 0.1296, 0.7325, 0.4662], ["P", 0.8714, 0.8479, 0.0505], ["P", 0.2756, 0.4289, 0.3445], ["O", 0.6636, 0.8845, 0.3288], ["O", 0.643, 0.7424, 0.5442], ["O", 0.353, 0.944, 0.8526], ["O", 0.9615, 0.0503, 0.2004], ["O", 0.2067, 0.9055, 0.3893], ["O", 0.0874, 0.144, 0.0691], ["O", 0.3068, 0.3682, 0.8499], ["Al", 0.5368, 0.6861, 0.8208], ["Al", 0.5465, 0.4479, 0.7098], ["O", 0.3196, 0.6971, 0.3268], ["Al", 0.7867, 0.7158, 0.8393], ["O", 0.9428, 0.135, 0.867], ["O", 0.3444, 0.15, 0.8602], ["O", 0.3482, 0.226, 0.6512], ["O", 0.1952, 0.3821, 0.0274], ["O", 0.5214, 0.033, 0.7671], ["O", 0.2493, 0.3166, 0.3886], ["O", 0.7596, 0.1996, 0.7908], ["O", 0.3383, 0.2635, 0.1313], ["O", 0.6462, 0.5034, 0.0526], ["Al", 0.5506, 0.0441, 0.6246], ["P", 0.8808, 0.2359, 0.8131], ["P", 0.3151, 0.1151, 0.6008], ["P", 0.1674, 0.5868, 0.8283], ["O", 0.6342, 0.3081, 0.1481], ["O", 0.8316, 0.5988, 0.7759], ["Al", 0.3907, 0.2655, 0.7843], ["P", 0.3073, 0.7478, 0.2122], ["O", 0.9355, 0.2473, 0.6919], ["Al", 0.0795, 0.849, 0.1852], ["O", 0.8884, 0.0708, 0.5977], ["Al", 0.701, 0.7681, 0.2463], ["O", 0.8318, 0.9941, 0.384], ["O", 0.2023, 0.5153, 0.3972], ["O", 0.8218, 0.847, 0.5527], ["Al", 0.6057, 0.6481, 0.0307], ["O", 0.5777, 0.5695, 0.4597], ["O", 0.2506, 0.6052, 0.9215], ["Al", 0.2802, 0.9692, 0.2802], ["O", 0.2562, 0.048, 0.6997], ["O", 0.3796, 0.4605, 0.0642], ["O", 0.1142, 0.1669, 0.2763], ["O", 0.8581, 0.783, 0.945], ["O", 0.6091, 0.173, 0.6028], ["O", 0.3269, 0.634, 0.5535], ["O", 0.6127, 0.708, 0.1563], ["P", 0.3004, 0.3753, 0.1116], ["O", 0.2439, 0.4339, 0.2162], ["O", 0.6449, 0.0786, 0.4103], ["O", 0.1708, 0.0363, 0.8838], ["P", 0.7554, 0.2815, 0.2021], ["P", 0.3505, 0.5863, 0.6663], ["Al", 0.6718, 0.2189, 0.4611], ["O", 0.7536, 0.2471, 0.3189], ["O", 0.234, 0.5557, 0.7174], ["O", 0.5843, 0.3298, 0.4411], ["P", 0.0991, 0.8462, 0.4204], ["O", 0.6386, 0.9339, 0.5983], ["O", 0.4059, 0.665, 0.7429], ["O", 0.3231, 0.095, 0.3138], ["O", 0.4142, 0.4764, 0.6547], ["P", 0.495, 0.9417, 0.8531]]}, "structure_after_r2scan": {"lattice_angstrom": [[12.373, 0.294, -0.186], [0.294, 12.334, 0.042], [-0.186, 0.042, 11.865]], "sites_fractional": [["O", 0.5085, 0.8251, 0.7861], ["O", 0.7595, 0.5752, 0.5503], ["O", 0.9693, 0.206, 0.4813], ["P", 0.0776, 0.0932, 0.1858], ["Al", 0.0857, 0.1463, 0.925], ["O", 0.0817, 0.6663, 0.8041], ["O", 0.3957, 0.4583, 0.3676], ["P", 0.7124, 0.0025, 0.3332], ["Al", 0.2373, 0.642, 0.4386], ["O", 0.0277, 0.8353, 0.3155], ["Al", 0.8932, 0.9548, 0.5119], ["O", 0.7213, 0.0477, 0.2134], ["O", 0.1484, 0.9804, 0.1904], ["Al", 0.7373, 0.5336, 0.6938], ["Al", 0.6769, 0.2576, 0.6907], ["Al", 0.2342, 0.1772, 0.3673], ["P", 0.7094, 0.8348, 0.6073], ["O", 0.4172, 0.0525, 0.5619], ["Al", 0.365, 0.5961, 0.0089], ["O", 0.2311, 0.1386, 0.5125], ["O", 0.5317, 0.3127, 0.7735], ["O", 0.0285, 0.9076, 0.5088], ["P", 0.1976, 0.3668, 0.8949], ["P", 0.2964, 0.0544, 0.8326], ["O", 0.8115, 0.8079, 0.1572], ["O", 0.8972, 0.3385, 0.8702], ["O", 0.5825, 0.4853, 0.2503], ["Al", 0.5375, 0.4552, 0.3886], ["O", 0.3462, 0.8567, 0.2232], ["P", 0.8968, 0.1859, 0.5733], ["O", 0.4823, 0.6322, 0.9505], ["O", 0.8163, 0.216, 0.1228], ["O", 0.7781, 0.2386, 0.5573], ["O", 0.1385, 0.2659, 0.8725], ["O", 0.5498, 0.9366, 0.9635], ["P", 0.6514, 0.4412, 0.1589], ["P", 0.6808, 0.6395, 0.4721], ["O", 0.1825, 0.756, 0.168], ["O", 0.5974, 0.5744, 0.7371], ["O", 0.6837, 0.4011, 0.678], ["O", 0.1271, 0.4653, 0.8472], ["O", 0.7294, 0.6781, 0.364], ["O", 0.6563, 0.6977, 0.9076], ["Al", 0.8317, 0.0711, 0.133], ["O", 0.3626, 0.6769, 0.1268], ["O", 0.8293, 0.9716, 0.0302], ["O", 0.7278, 0.8031, 0.729], ["O", 0.9875, 0.8468, 0.0729], ["O", 0.7749, 0.4094, 0.2009], ["O", 0.1294, 0.7308, 0.4699], ["P", 0.864, 0.8513, 0.0511], ["P", 0.2798, 0.4293, 0.3458], ["O", 0.6647, 0.8906, 0.3239], ["O", 0.643, 0.7448, 0.5424], ["O", 0.3647, 0.9501, 0.86], ["O", 0.9625, 0.058, 0.1964], ["O", 0.2004, 0.9037, 0.3997], ["O", 0.0926, 0.1463, 0.0721], ["O", 0.3097, 0.3657, 0.8463], ["Al", 0.5321, 0.6834, 0.8179], ["Al", 0.5491, 0.4433, 0.7155], ["O", 0.308, 0.6871, 0.3252], ["Al", 0.7782, 0.7146, 0.8416], ["O", 0.9547, 0.138, 0.8717], ["O", 0.3581, 0.1539, 0.8629], ["O", 0.3539, 0.2291, 0.6502], ["O", 0.2049, 0.3853, 0.0258], ["O", 0.5258, 0.0251, 0.7675], ["O", 0.2588, 0.3146, 0.3775], ["O", 0.769, 0.1989, 0.7917], ["O", 0.3506, 0.2729, 0.1408], ["O", 0.6474, 0.5068, 0.0532], ["Al", 0.5508, 0.0454, 0.6241], ["P", 0.8863, 0.2345, 0.8136], ["P", 0.3205, 0.1218, 0.6001], ["P", 0.1694, 0.5865, 0.8234], ["O", 0.6323, 0.3134, 0.145], ["O", 0.8225, 0.5967, 0.7817], ["Al", 0.4012, 0.2673, 0.7849], ["P", 0.301, 0.7439, 0.2109], ["O", 0.9369, 0.2387, 0.6888], ["Al", 0.0776, 0.8515, 0.182], ["O", 0.8818, 0.0645, 0.6024], ["Al", 0.7017, 0.7726, 0.2454], ["O", 0.8285, 0.9922, 0.3838], ["O", 0.2022, 0.5096, 0.4021], ["O", 0.8174, 0.8448, 0.552], ["Al", 0.6044, 0.651, 0.0315], ["O", 0.5774, 0.5777, 0.4537], ["O", 0.2516, 0.6022, 0.9197], ["Al", 0.2743, 0.9612, 0.2897], ["O", 0.268, 0.0563, 0.7009], ["O", 0.3848, 0.462, 0.0613], ["O", 0.1137, 0.1633, 0.282], ["O", 0.8467, 0.7862, 0.9457], ["O", 0.6036, 0.1712, 0.6017], ["O", 0.3293, 0.6313, 0.5508], ["O", 0.6151, 0.7106, 0.1576], ["P", 0.3095, 0.3821, 0.1121], ["O", 0.2523, 0.4452, 0.2139], ["O", 0.6428, 0.0808, 0.4036], ["O", 0.1881, 0.0488, 0.8878], ["P", 0.7501, 0.2812, 0.2054], ["P", 0.3506, 0.5838, 0.6672], ["Al", 0.6629, 0.2163, 0.4577], ["O", 0.7479, 0.2426, 0.3231], ["O", 0.2354, 0.5566, 0.7121], ["O", 0.5853, 0.3355, 0.4428], ["P", 0.0968, 0.8448, 0.425], ["O", 0.6367, 0.9357, 0.5901], ["O", 0.4, 0.6614, 0.7469], ["O", 0.3216, 0.0831, 0.3127], ["O", 0.4162, 0.4751, 0.6596], ["P", 0.5021, 0.9318, 0.85]]}, "run_times": ["r²SCAN and HSE06 on the channel's crystal in our DFT code (4 atoms): 11 s on 16 vCPUs (Intel Xeon).", "melt, quench and vibrations of the glass with PET-MAD, 6 runs (114 atoms): 1,860 to 2,666 s each on 4 vCPUs (AMD EPYC, Intel Xeon).", "r²SCAN relaxation of the glass in our DFT code, 6 runs (114 atoms): 264 to 468 s each on 16 vCPUs (AMD EPYC, Intel Xeon).", "levels of the glass in our DFT code, once with HSE06 and twice with dielectric-dependent PBE0, 6 runs (114 atoms): 201 to 422 s each on 16 vCPUs (AMD EPYC).", "melt and quench of the insulator on the channel with PET-MAD, 10 runs (297 atoms): 1,258 to 1,915 s each on 16 vCPUs (AMD EPYC).", "r²SCAN relaxation of the stack in our DFT code, 10 runs (387 atoms): 338 to 1,121 s each on 16 vCPUs (AMD EPYC, Intel Xeon)."]}